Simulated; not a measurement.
{"fragment": "SiCl2I", "formula": "SiCl2I", "face": "δ-Ni₂Si(100)", "about": "Part of a network of reactions for the thermal atomic layer deposition of Ni2Si on itself. The slab was cut from the crystal at rev-vdW-DF2's lattice (a = 5.016, b = 3.715, c = 7.040 Å), and is 6.9 Å thick, with its lowest 44% of atoms held and Ni outermost. In rev-vdW-DF2 it had the lowest surface energy, by only 1 to 3%, of 57 endings of 9 low-index faces that aren't polar, each in its smallest cell, at chemical potentials midway between those of the film's equilibria with its two neighbouring solids. In rev-vdW-DF2's tests of this slab with Cl, CO and an adatom, a finer k-mesh than the energies' moved an energy of adsorption by up to 0.007 eV (0.5%), a wider cell (where the site was the same) by 0.009 eV (0.7%), and more held layers by 0.07 eV (5.0%), where the percentages are of those energies' mean size. The film is taken to be this form of the crystal, though it may grow in another, or be amorphous.", "method": "Plane-wave PAW DFT. rev-vdW-DF2 made the structures and vibrations, from starts that learned potentials proposed, and r²SCAN+rVV10, optB88-vdW and RPBE are single points on those structures. optB88-vdW is close kin to rev-vdW-DF2, so their agreement shows little, and RPBE has no dispersion, so it binds large fragments too weakly. A star marks what is adsorbed. Each fragment is alone in its cell on a clean face, where a film that grows is crowded and rough. Energies are electronic, with no zero-point energy unless they say so. The slab is Ni48Si24, with its lowest 32 atoms held, in a cell of 1.05 nm² by 22.5 Å, with a dipole correction. Its k-mesh is 2×2 shifted for structures and 3×3 for energies, which are extrapolated from a Gaussian smearing of 0.2 eV. Each energy had a search for lower electronic states. rev-vdW-DF2's also tested for a magnet, and the other methods have spin only where it found one. Free molecules and solids were relaxed in rev-vdW-DF2 too, in cells and meshes of their own, and each method has one cutoff for them and the slab. Atoms count as bonded within 1.22 times the sum of their covalent radii plus 0.1 Å, and hollows of different stacking aren't told apart. Wavenumbers are with the slab held still, so by the reduced mass the stretch of a bond to one of its atoms is too low, by up to about half where that atom is much the lighter.", "search": "The learned potential PET-MAD relaxed 112 starts, which were made by docking it at random sites. It then tried 64 changes to the lowest. Another learned potential relaxed 144 more starts. DFT relaxed 5 of the proposed structures.", "known_errors": ["Against 9 binding energies of H, O and small molecules on Ru, Rh and Ir, derived from measurements, the mean absolute error was 0.33 eV (29% of the mean size) in rev-vdW-DF2, 0.49 (43%) in r²SCAN+rVV10, 0.33 (29%) in optB88-vdW and 0.29 (25%) in RPBE. In rev-vdW-DF2, all of them were too strong. RPBE's error is mostly that of NH₃ and two alkanes, which it binds too weakly or not at all. In rev-vdW-DF2, 7 differences between them of over 0.2 eV (0.61 on average) were 25% off, and 100% had the right sign. So rev-vdW-DF2 missed our pass mark (0.2 eV and 25%, with differences under 50% off and 85% right in sign). Trends between faces are barely tested. No measured case had a halogen, a precursor or a large ligand, or was on Mo or a compound.", "A random 75 early fragments were searched again, about three times as hard and from another seed. In rev-vdW-DF2 that found a state over 0.1 eV lower (3% of a mean formation energy) in 6 of them, by at most 0.8 eV. The larger ones among them had had about 50 to 65 starts on PET-MAD, where later ones have 112."], "first_starts_that_became_something_else_on_PET-MAD": {"SiCl2* + I*": 38, "SiCl* + Cl* + I*": 4, "SiClI* + Cl*": 1, "SiI* + 2 Cl*": 1}, "formation_energy_eV": {"reaction": "2 HCl(g) + SiH4(g) + HI(g) → SiCl2I* + 3.5 H2(g)", "rev-vdW-DF2": -4.53, "r²SCAN+rVV10": -4.77, "optB88-vdW": -4.53, "RPBE": -3.1, "range": "1.67 eV, 39% of their mean size (0.24 eV without RPBE)", "signs": "agree"}, "in_rev-vdW-DF2": {"bonded": "Cl to 1 Ni; Si to 2 Ni; I to 2 Ni", "bonds_to_the_slab_Å": {"Cl1–Ni(s)": [2.39], "Si2–Ni(s)": [2.16, 2.35], "I4–Ni(s)": [2.58, 2.59]}, "own_bonds_Å": {"Cl1–Si2": 2.19, "Si2–Cl3": 2.07}, "bader_charge_e": -0.05, "bader_charges_e": {"Cl1": -0.66, "Si2": 1.52, "Cl3": -0.72, "I4": -0.19}, "work_function_eV": {"clean": 4.95, "with_it": 4.99}, "d_band_centre_of_the_bonded_atoms_when_clean_eV": -1.48, "largest_move_of_a_slab_atom_Å": 0.53, "wavenumbers_cm-1": "43 64 67 81 107 118 133 164 198 239 384 542", "poses_and_their_eV_above_it_on_the_structures_mesh": [["Cl to 1 Ni; Si to 2 Ni; I to 2 Ni", 0.0], ["Si to 2 Ni; Cl to 1 Ni; I to 2 Ni", 0.02], ["Si to 1 Ni; Cl to 1 Ni; I to 1 Ni", 0.28], ["Si to 2 Ni and 1 Si; Cl to 1 Ni; I to 1 Ni", 0.45]], "structure_Å": "Cl1 0.00 0.00 1.85; Si2 -1.95 0.89 1.42; Cl3 -2.42 1.76 3.23; I4 -2.98 -2.05 1.94; Ni(s) 0.54 -0.83 -0.32; Ni(s) -2.09 1.69 -0.59; Ni(s) -3.59 -0.26 0.17; Ni(s) -1.35 -2.68 0.05"}, "doubts": ["Some of these results are doubtful; see the notes after them."], "notes_on_the_results": {"doubts": ["In DFT 1 of its 5 starts didn't stay whole, and the lowest of those became SiCl2* + I*, so this minimum may be a high and short-lived one, whose energy is no guide to how strongly the face binds it."]}, "run_times": ["a search for a fragment's poses with the learned potential PET-MAD (76 atoms): 412 s on 16 vCPUs (Intel Xeon).", "relaxations with a learned potential, and not DFT (76 atoms): 21 s on one shared H100.", "rev-vdW-DF2 relaxation of a slab, 6 runs (72 to 76 atoms): 23 to 107 s each on 16 vCPUs (AMD EPYC, Intel Xeon).", "rev-vdW-DF2 single point on a slab, with a search for lower electronic states, 3 runs (72 to 76 atoms): 21 to 206 s each on 16 vCPUs (AMD EPYC).", "r²SCAN+rVV10 single point on a slab, with a search for lower electronic states, 2 runs (72 to 76 atoms): 89 to 101 s each on 16 vCPUs (AMD EPYC).", "optB88-vdW single point on a slab, with a search for lower electronic states, 2 runs (72 to 76 atoms): 32 to 168 s each on 16 vCPUs (AMD EPYC, Intel Xeon).", "RPBE single point on a slab, with a search for lower electronic states, 2 runs (72 to 76 atoms): 26 to 160 s each on 16 vCPUs (AMD EPYC, Intel Xeon).", "rev-vdW-DF2 force constants of an adsorbate by finite differences in the DFT code (76 atoms): 1,509 s on 16 vCPUs (Intel Xeon)."]}